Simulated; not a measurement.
{"formula": "LaY3S6", "space_group": "P2_1/m", "property": "electric field gradients and quadrupole couplings", "method": {"name": "r²SCAN", "program": "dft", "known_error": "In our tests on 74 crystals, 83 quadrupole couplings of various elements lay typically 10% from the measured ones, and within 25% four times in five, though small ones can be far off."}, "notes": ["The gradients are for atoms at rest. Vzz is the tensor's principal value of largest size. A coupling is the size of eQVzz/h, for the isotope's tabulated quadrupole moment Q (Stone, IAEA, INDC(NDS)-0833, 2021). A site's number counts its element's sites in the structure's order.", "The remaining notes are on the crystal's structure and ground state.", "The gap in r²SCAN is typically 20 to 30% too narrow, by our tests."], "caution": "Some of these results are doubtful; see the notes after them.", "structure": {"cell": {"a": 11.123, "b": 4.021, "c": 11.392, "beta": 108.74}, "sites": [["La", "2e", 0.0506, 0.25, 0.1949], ["Y", "2e", 0.1614, 0.25, 0.5876], ["Y", "2e", 0.4438, 0.25, 0.333], ["Y", "2e", 0.6795, 0.25, 0.0016], ["S", "2e", 0.1196, 0.25, 0.9628], ["S", "2e", 0.3938, 0.25, 0.5572], ["S", "2e", 0.4776, 0.25, 0.1109], ["S", "2e", 0.7315, 0.25, 0.7709], ["S", "2e", 0.8031, 0.25, 0.2515], ["S", "2e", 0.9179, 0.25, 0.5925]], "relaxed_in": "r²SCAN", "starting_structure": "a calculated one from the Materials Project"}, "values": {"sites": {"La": {"Vzz_1e21_V_per_m2": -3.72, "asymmetry": 0.49, "Vzz_axis": "at 83° to its shortest bond (to S)", "isotope": "139La", "quadrupole_coupling_size_MHz": 18.5, "highest_NQR_line_MHz": 3.87}, "Y1": {"Vzz_1e21_V_per_m2": 2.74, "asymmetry": 0.34}, "Y2": {"Vzz_1e21_V_per_m2": 3.26, "asymmetry": 0.76}, "Y3": {"Vzz_1e21_V_per_m2": -3.54, "asymmetry": 0.09}, "S1": {"Vzz_1e21_V_per_m2": -2.92, "asymmetry": 0.03, "isotope": "33S", "quadrupole_coupling_size_MHz": 4.9, "highest_NQR_line_MHz": 2.45}, "S2": {"Vzz_1e21_V_per_m2": -0.64, "asymmetry": 0.93, "isotope": "33S", "quadrupole_coupling_size_MHz": 1.07, "highest_NQR_line_MHz": 0.61}, "S3": {"Vzz_1e21_V_per_m2": 0.93, "asymmetry": 0.06, "isotope": "33S", "quadrupole_coupling_size_MHz": 1.57, "highest_NQR_line_MHz": 0.784}, "S4": {"Vzz_1e21_V_per_m2": -2.09, "asymmetry": 0.39, "isotope": "33S", "quadrupole_coupling_size_MHz": 3.51, "highest_NQR_line_MHz": 1.8}, "S5": {"Vzz_1e21_V_per_m2": -1.45, "asymmetry": 0.79, "isotope": "33S", "quadrupole_coupling_size_MHz": 2.43, "highest_NQR_line_MHz": 1.34}, "S6": {"Vzz_1e21_V_per_m2": -3.22, "asymmetry": 0.12, "isotope": "33S", "quadrupole_coupling_size_MHz": 5.4, "highest_NQR_line_MHz": 2.71}}}, "ground_state": {"method": "r²SCAN", "program": "dft", "energy_above_hull_meV_per_atom": 0, "magnetic_order": "none"}, "notes_on_the_results": {"notes": ["Where the asymmetry is near 1, Vzz's sign and axis say little."]}, "run_times": {"this_property": ["r²SCAN single point with electric field gradients (20 atoms, 84 k-points): 7 s on 16 vCPUs (AMD EPYC)."]}}